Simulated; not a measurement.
{"formula": "In4AsP3", "space_group": "Amm2", "property": "point defect", "of": {"defect": "O on P's site", "site": ["P", "4d", 0, 0.2493, 0.6208]}, "method": {"name": "HSE06 supercell at one k-point, with the atoms held where r²SCAN+rVV10 left them after a search in PBEsol, and corrected for its size", "program": "VASP 6.6.1, with our DFT code for the band gap and the permittivities, and pydefect 0.10.1 for the correction", "known_error": "Twenty donors' levels were 0.13 eV from measured ones on average, but the eight deeper than 0.1 eV were 0.3 off and the worst 1.2."}, "notes": ["Charges from +3 to −1 were calculated, in a supercell of 48 atoms whose images lie 11.1 Å apart. There, at one mean-value k-point, away from Γ, VASP relaxed 16 defect structures with PBEsol, and then, with r²SCAN+rVV10, the best at each charge that the defect held. A relaxation stops, often at its first step in the second functional, once it is predicted to gain under 4 meV more in the first or 8 meV in the second, and that gain is counted. One that runs out of steps may have up to 50 meV left. The size correction (after Kumagai and Oba) uses a static permittivity of 13.1 to 13.2 by axis. Of two sites it is on the one that is lowest at a charge of +1, by 0.10 eV in PBEsol. Its other charges were started only there, and on another site its levels may differ.", "Only the nearest neighbours are listed, so longer bonds may be left out."], "caution": "The crystal's structure or ground state is in some doubt; see the notes after the results.", "values": {"host_band_gap_eV": 1.1, "stable_charges": [1, 0], "transition_levels": [{"charges": "+1/0", "above_valence_band_eV": 0.98, "below_conduction_band_eV": 0.12}]}, "structure": {"cell": {"a": 4.195, "b": 8.392, "c": 11.87}, "sites": [["In", "2a", 0, 0, 0], ["In", "2a", 0, 0, 0.4955], ["In", "4e", 0.5, 0.2456, 0.2438], ["As", "2b", 0.5, 0, 0.8704], ["P", "2b", 0.5, 0, 0.371], ["P", "4d", 0, 0.2493, 0.6208]], "relaxed_in": "r²SCAN+rVV10", "starting_structure": "a calculated one from the Materials Project"}, "ground_state": {"method": "r²SCAN+rVV10", "program": "our DFT code", "energy_above_hull_meV_per_atom": 4, "magnetic_order": "none"}, "notes_on_the_results": {"notes": ["VASP then ran HSE06 on three of the defect's structures and on the perfect cell, with the atoms held. Those are the states that were stable in r²SCAN or might become so, and the hybrid hasn't tested any other charge. The valence-band top is the perfect cell's highest level, moved by r²SCAN's step from its k-point to the true top, and the gap of 1.1 eV is HSE06's by our DFT code.", "As the Fermi level rises through the gap, the defect's charge goes from +1 to 0. (+1/0) lies 0.98 eV above the valence-band top and 0.12 eV below the conduction-band bottom. No negative state was found to be stable in the gap (though the crossing (0/−1) lies only 0.17 eV inside the conduction band).", "Counting from the valence-band top, the study from r²SCAN+rVV10's energies, in the same gap, has (+1/0) at 0.89 eV.", "At a charge of +1, it has 4 In at 2.31 to 2.35 Å, where P had 4 In at 2.56 Å. At a charge of 0, with one unpaired electron and 42% of the atoms' spin on four In, it has 4 In at 2.27 to 2.31 Å, where P had 4 In at 2.56 Å.", "The remaining notes are on the crystal's structure and ground state.", "At its size, the gap in r²SCAN+rVV10 is typically 20 to 40% too narrow, by our tests, and can be under half the real one."]}, "run_times": {"this_property": ["Our DFT code, r²SCAN single point, 2 runs (8 atoms): 9 s (54 k-points) and 14 s (225 k-points) on 4 vCPUs (AMD EPYC).", "Our DFT code, r²SCAN single point with band energies (8 atoms, 120 k-points, bands at 124 k-points): 11 s on 16 vCPUs (AMD EPYC).", "Our DFT code, r²SCAN single point with band energies, 2 runs (8 atoms, bands at 4 k-points): 7 s (96 k-points) and 10 s (120 k-points) on 4 vCPUs (AMD EPYC).", "Our DFT code, HSE06 single point with band energies (8 atoms, 105 k-points, bands at 1 k-point): 61 s on 16 vCPUs (AMD EPYC).", "Our DFT code, r²SCAN DFPT Γ-point phonons, permittivity and Born charges with their ground state (8 atoms, 225 k-points, further k-points of its own for the field's response): 78 s on 16 vCPUs (AMD EPYC).", "pydefect, finite-size charge corrections, 19 runs: 2 to 3 s each on 4 vCPUs (AMD EPYC), summing to 48 s.", "Its runs, timed or not, include those on the perfect crystal, and the semilocal search for the defect's structures."]}}